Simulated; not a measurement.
{"formula": "Rb3Bi2PaO9", "space_group": "P-3m1", "property": "effective masses", "method": {"name": "r²SCAN without spin–orbit coupling or phonons, as the bare bands' conductivity masses, averaged over each edge's carriers at 300 K", "program": "The DFT code and BoltzTraP2 26.3.1"}, "notes": ["A carrier's mass is the harmonic mean over directions.", "The distance to the next band is the least at one k-point, among the states within 0.1 eV of the edge.", "In reality an actinide's 5f bands are much changed by spin–orbit coupling and by correlation, which are left out, so the figures for any edge that is made of them are only a rough guide.", "The remaining notes are on the crystal's structure and ground state.", "Few compounds of Pa have been made, so a missing competing phase is likelier than usual.", "The ground state's two gaps alone don't show whether spin–orbit coupling has inverted the bands.", "Where empty 5f levels set the gap, that in r²SCAN can be far narrower than a hybrid functional's, and we haven't tested it against measurement."], "caution": "Some of these results are doubtful; see the notes after them.", "structure": {"cell": {"a": 6.032, "c": 7.409}, "sites": [["Rb", "1a", 0, 0, 0], ["Rb", "2d", "1/3", "2/3", 0.3276], ["Bi", "2d", "1/3", "2/3", 0.8364], ["Pa", "1b", 0, 0, 0.5], ["O", "3e", 0.5, 0, 0], ["O", "6i", 0.1683, 0.8317, 0.6695]], "relaxed_in": "r²SCAN", "starting_structure": "a calculated one from the Alexandria database"}, "values": {"electron_mass_mₑ": 0.21, "electron_masses_by_direction_mₑ": {"in the ab plane": 0.15, "along c": 0.82}, "electron_density_of_states_mass_mₑ": 0.24, "effective_density_of_conduction_states_at_300_K_per_cm3": 3e+18, "conduction_bottom_at": "Γ", "distance_to_the_next_conduction_band_eV": 3.39, "hole_mass_mₑ": 3.4, "hole_masses_by_direction_mₑ": {"in the ab plane": 2.7, "along c": 6.7}, "hole_density_of_states_mass_mₑ": 8.9, "effective_density_of_valence_states_at_300_K_per_cm3": 6.6e+20, "valence_top_at": "A", "distance_to_the_next_valence_band_eV": 0.0}, "ground_state": {"method": "r²SCAN", "program": "dft", "energy_above_hull_meV_per_atom": 30, "magnetic_order": "none"}, "notes_on_the_results": {"notes": ["HSE06 puts the valence top at K, so the holes' masses may differ from these.", "With spin–orbit coupling the valence top is at Γ, so the holes' masses may differ from these.", "The gap of these bands, 0.12 eV, is well under HSE06's with spin–orbit coupling, 0.74, so a light band's mass is probably too light."], "on_the_method": {"known_error": "We have no test on bands as narrow as its holes', whose masses depend strongly on the functional, and whose real carriers often hop as small polarons."}}, "run_times": {"this_property": ["r²SCAN single point with band energies (15 atoms, 5×5×5 k-mesh, bands at 38 k-points): 27 s on 4 vCPUs (Intel Xeon).", "r²SCAN single point with band energies, 5 runs (15 atoms, 5×5×5 k-mesh): from 12 s (bands at 140 k-points) to 18 s (bands at 320 k-points) on 16 vCPUs (Intel Xeon), summing to 73 s.", "BoltzTraP2, band interpolation and Boltzmann transport (15 atoms, 7 bands, 631 irreducible k-points): 16 s on 4 vCPUs (Intel Xeon).", "Together these used 22 vCPU-minutes."]}}